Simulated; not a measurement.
{"material": "amorphous Zn₅₅Sn₃₀In₁₅ oxide", "nominal_atomic_percent": {"In": 6.32, "O": 57.89, "Sn": 12.63, "Zn": 23.16}, "how_its_cells_were_made": "The learned potential PET-MAD-S 1.6 cooled 6 melts of about 97 atoms (starting temperature 3300 to 3500 K) at 72 to 230 K/ps, with its pressure corrected to DFT's, to 45% of their starting temperature, and then to 300 K in a few ps. VASP, in r²SCAN+rVV10 without spin, then relaxed each glass's atoms and volume at 0 K. Springs kept the hot anions from pairing. So fast a quench leaves more disorder than a real glass has, and the composition may really crystallise or unmix.", "cell": "Number 6 of 6. One cell's values scatter about the glass's.", "atoms_in_the_cell": {"In": 6, "O": 55, "Sn": 12, "Zn": 22}, "structure": {"method": "A learned potential's quench, last relaxed in r²SCAN+rVV10 by our DFT code.", "cubic_cell_side_angstrom": 10.509, "positions_angstrom": {"In": [[2.96, 7.68, 5.19], [8.31, 8.04, 8.51], [3.25, 1.85, 7.23], [2.02, 5.08, 3.43], [3.3, 10.46, 2.41], [0.57, 2.92, 9.2]], "O": [[6.59, 0.46, 10.31], [4.85, 5.64, 8.5], [0.85, 9.25, 6.38], [10.15, 4.75, 9.18], [4.12, 0.02, 6.4], [1.64, 1.33, 5.9], [5.46, 8.55, 4.76], [6.13, 8.42, 7.96], [8.99, 2.28, 9.42], [8.54, 4.95, 0.8], [6.95, 7.77, 10.38], [2.03, 6.26, 9.83], [3.68, 6.67, 3.53], [9.58, 0.18, 1.38], [0.16, 3.98, 6.67], [9.01, 9.91, 8.9], [6.76, 0.67, 6.63], [1.15, 6.65, 4.72], [4.75, 3.27, 6.36], [2.76, 6.65, 6.96], [3.63, 1.16, 0.78], [4.8, 1.45, 3.73], [1.01, 9.19, 9.23], [2.39, 3.61, 8.15], [1.22, 6.18, 1.84], [6.13, 5.87, 5.67], [9.66, 7.55, 0.42], [2.26, 3.8, 5.09], [7.26, 0.4, 3.89], [6.4, 2.93, 1.25], [4.12, 3.73, 0.11], [8.37, 8.73, 6.27], [6.4, 3.13, 8.89], [8.99, 6.17, 3.07], [6.41, 5.89, 2.68], [0.27, 3.6, 3.36], [8.97, 6.06, 5.64], [9.91, 1.08, 4.33], [0.92, 2.96, 0.75], [4.9, 9.26, 1.95], [4.59, 6.7, 0.84], [1.52, 1.11, 8.72], [2.1, 9.17, 1.13], [10.31, 7.08, 7.76], [10.23, 8.97, 3.79], [7.61, 6.03, 8.26], [2.77, 9.42, 4.19], [3.56, 8.52, 9.1], [4.33, 0.99, 8.83], [7.86, 3.52, 3.67], [3.66, 3.91, 2.74], [9.58, 1.3, 6.87], [7.84, 3.81, 6.71], [7.37, 8.44, 2.4], [1.71, 1.08, 3.06]], "Sn": [[1.74, 7.59, 8.38], [1.06, 10.35, 4.58], [5.55, 0.12, 5.04], [0.15, 10.46, 7.86], [9.27, 5.21, 7.44], [5.32, 7.6, 2.9], [6.04, 4.53, 7.33], [8.04, 6.81, 1.37], [7.62, 5.31, 4.42], [0.35, 2.7, 5.17], [5.17, 7.36, 9.44], [5.25, 2.04, 10.3]], "Zn": [[2.68, 7.3, 1.02], [6.67, 2.11, 3.0], [2.82, 10.32, 9.88], [3.27, 4.82, 9.34], [0.19, 5.82, 0.15], [0.22, 9.19, 0.64], [7.81, 3.63, 10.2], [10.05, 7.73, 5.72], [6.67, 7.75, 6.13], [6.51, 9.53, 0.96], [8.53, 0.66, 10.32], [8.69, 9.9, 3.0], [5.47, 10.24, 7.91], [4.03, 3.1, 4.52], [7.89, 2.05, 7.67], [0.17, 7.25, 3.1], [0.2, 1.69, 2.03], [8.46, 0.14, 5.66], [5.1, 4.65, 1.6], [2.74, 2.88, 1.32], [2.01, 4.86, 6.67], [9.29, 4.19, 2.39]]}}, "density": {"method": "The volume that VASP's r²SCAN+rVV10 gave after the learned potential's quench.", "known_error": "It was 4% from the measured density (root mean square) in 45 oxide glasses and dense films.", "g_per_cm3": 6.34}, "thermal_conductivity": {"method": "Calculated by the harmonic theory of Allen and Feldman, in r²SCAN+rVV10 without spin, by our plane-wave PAW DFT code. That relaxed the cell's atoms again at its volume, to 0.003 eV/Å, and found its force constants by perturbation theory, at 500 eV and Γ. They were interpolated to 4×4×4 wavevectors, with the long-ranged forces of the Born charges. A mode's diffusivity sums its couplings to the others by the heat flux, and we gave that sum's delta function a Gaussian's standard deviation of 1 meV, which is four spacings of the lower half of the modes. The modes have Bose–Einstein statistics, and the structure is frozen at every temperature. Anharmonicity, the long free paths of sound waves, any electrons' heat and a film's interfaces are left out.", "known_error": "It usually reads low, and it failed its check on films. For about 55 bulk oxide glasses at room temperature, it gave a median 0.8 of the measured value, and 0.65 to 1.1 for eight in ten. About a quarter of those were measured as diffusivities, which we multiplied by our own heat capacities. For 19 oxide and nitride films the median was 0.8 too, but that range was 0.5 to 1.6, and it predicted the changes between one laboratory's films no better than assuming none. In–Zn and In–Ga–Zn oxides read 0.45 to 0.75, and no oxide of Hf or Zr could be checked. Other temperatures are nearly unchecked, and the cold values can be much lower still, as Si₃N₄'s was at 100 K.", "cautions": ["Some of these results are doubtful; see the notes after them."], "at_300_k_w_per_m_k": 0.861, "along_x_y_and_z_at_300_k_w_per_m_k": [0.821, 0.889, 0.871], "by_temperature_w_per_m_k": {"100 K": 0.501, "150 K": 0.648, "200 K": 0.747, "250 K": 0.815, "300 K": 0.861, "400 K": 0.916, "500 K": 0.945, "600 K": 0.963}, "notes_on_the_results": {"cautions": ["In this cell, some interpolated modes away from Γ are imaginary, and are left out."]}}, "dielectric_response": {"method": "Perturbation theory in r²SCAN+rVV10 by our DFT code, on a shifted 2×2×2 mesh, with the ions' part from the harmonic modes at Γ. One soft mode can dominate that part in a cell.", "known_error": "These weren't themselves checked against measurements. In 356 oxide cells both constants were a median 2% above those of a method in VASP, whose static constant erred by about 25% against measured oxides. That one was 1.6 to 1.8 times too high for five of nine films with much La or Zr, and only 0.4 to 0.6 of the four highest measured constants, those of Nb₂O₅, SrTa₂O₆, LaLuO₃ and a bismuth borate.", "electronic_dielectric_constant": 4.42, "static_dielectric_constant": 16.8, "mean_born_charges_e": {"In": 3.31, "O": -2.09, "Sn": 3.95, "Zn": 2.17}}, "notes_on_the_results": {"remarks": ["2 of the 6 melts showed Bragg peaks at first, and ended amorphous only when cooled again, faster."]}, "run_times": ["r²SCAN+rVV10 relaxation, perturbation theory with a field and Allen–Feldman sums in our DFT code (95 atoms): 561 s on 16 vCPUs (AMD EPYC)."]}